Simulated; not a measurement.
{"formula": "CaSc3Cu8", "space_group": "P3m1", "property": "relaxed structure and formation energy", "method": {"name": "r²SCAN", "program": "dft", "known_error": "On alloys and other crystals with few anions or none in our tests, it missed measured formation enthalpies by 0.05 eV per atom and volumes by 1.5% on average. Its competing phases and elements may have used any of our builds. Put on one zero, their energies agreed within 0.13 meV per atom in nine of ten, but about one magnetic run in fifty ended in another state."}, "notes": ["A learned potential took the relaxation's first steps, and DFT finished it. No distortion of lower symmetry was looked for, except any that an order of spins or orbitals brings, so the crystal may be unstable against one.", "The hull is built from a list of measured and predicted phases of these elements, in the same method. Most of those were relaxed by a learned potential and then loosely by DFT, which in a few left the potential's cell as it was.", "In our tests the cohesive energies of 22 transition metals missed by 0.4 eV per atom on average, and a compound carries its elements' errors in proportion.", "The states at the Fermi level are averaged over about 0.1 eV.", "A label such as Sc1 counts that element's sites, in the structure's order.", "The formation energy is relative to fcc Ca, hcp Sc (ferromagnetic in r²SCAN, unlike the real metal; the moments lower that metal by about 40 meV per Sc atom) and fcc Cu.", "Our list of phases has no other structure of this formula, so none was compared."], "structure": {"cell": {"a": 5.064, "c": 8.243}, "sites": [["Ca", "1a", 0, 0, 0], ["Sc", "1a", 0, 0, 0.3907], ["Sc", "1b", "1/3", "2/3", 0.4949], ["Sc", "1b", "1/3", "2/3", 0.8713], ["Cu", "1c", "2/3", "1/3", 0.4359], ["Cu", "1c", "2/3", "1/3", 0.9384], ["Cu", "3d", 0.4988, 0.5012, 0.1937], ["Cu", "3d", 0.8328, 0.1672, 0.683]], "relaxed_in": "r²SCAN", "before_relaxation": {"source": "a calculated one from the Alexandria database", "space_group": "P3m1", "cell": {"a": 5.139, "c": 8.261}, "sites": [["Ca", "1a", 0, 0, 0], ["Sc", "1a", 0, 0, 0.3922], ["Sc", "1b", "1/3", "2/3", 0.4924], ["Sc", "1b", "1/3", "2/3", 0.8714], ["Cu", "1c", "2/3", "1/3", 0.4356], ["Cu", "1c", "2/3", "1/3", 0.9375], ["Cu", "3d", 0.4982, 0.5018, 0.1932], ["Cu", "3d", 0.8334, 0.1666, 0.6823]]}}, "values": {"formation_energy_eV_per_atom": -0.172, "energy_above_hull_meV_per_atom": 44, "cohesive_energy_eV_per_atom": 3.95, "band_gap_eV": 0.0, "states_at_fermi_level_per_eV_per_atom": 0.65, "unenhanced_sommerfeld_coefficient_mJ_per_K2_per_mol_of_atoms": 1.54, "density_g_per_cm3": 6.2, "volume_Å3_per_atom": 15.25, "magnetic_order": "none", "dimensions_of_bonding": 3, "is_polar": true, "nearest_neighbours_Å": {"Cu–Cu": 2.48, "Sc–Cu": 2.82, "Ca–Cu": 2.97}, "neighbours": {"Ca": "12 Cu (3 at 2.97, 6 at 2.99 and 3 at 3.00 Å) and 4 Sc (3 at 3.11 and 1 at 3.22 Å)", "Sc1": "12 Cu (3 at 2.82, 3 at 2.95 and 6 at 3.01 Å), 3 Sc at 3.05 Å and 1 Ca at 3.22 Å", "Sc2": "12 Cu (3 at 2.88, 3 at 2.96 and 6 at 2.97 Å) and 4 Sc (3 at 3.05 and 1 at 3.10 Å)", "Sc3": "12 Cu (6 at 2.97, 3 at 2.98 and 3 at 3.03 Å), 1 Sc at 3.10 Å and 3 Ca at 3.11 Å", "Cu1": "6 Cu (3 at 2.48 and 3 at 2.50 Å) and 6 Sc (3 at 2.95 and 3 at 2.96 Å) [icosahedron]", "Cu2": "6 Cu (3 at 2.56 and 3 at 2.57 Å), 3 Ca at 2.97 Å and 3 Sc at 2.98 Å [icosahedron]", "Cu3": "6 Cu at 2.48 to 2.57 Å, 4 Sc (1 at 2.88, 2 at 3.01 and 1 at 3.03 Å) and 2 Ca at 2.99 Å [icosahedron]", "Cu4": "6 Cu at 2.50 to 2.56 Å, 5 Sc (1 at 2.82 and 4 at 2.97 Å) and 1 Ca at 3.00 Å [icosahedron]"}, "lowest_mixture_of_other_formulas": [{"formula": "ScCu2", "space_group": "I4/mmm", "share_of_atoms": 0.583, "formation_energy_eV_per_atom": -0.245, "structure_is_from": "the Materials Project"}, {"formula": "Sc2Cu7", "space_group": "C2/m", "share_of_atoms": 0.25, "formation_energy_eV_per_atom": -0.219, "structure_is_from": "our own calculations"}, {"formula": "CaCu", "space_group": "P2_1/m", "share_of_atoms": 0.167, "formation_energy_eV_per_atom": -0.108, "structure_is_from": "the Materials Project"}], "energy_above_that_mixture_meV_per_atom": 44}, "notes_on_the_results": {"notes": ["No lower state came from starting with parallel or opposed spins."]}, "run_times": {"relaxation_and_ground_state": ["The learned potential PET-MAD, first guess at the structure, which DFT may not use (12 atoms): 10 s on 4 vCPUs (Intel Xeon).", "r²SCAN single point, 10 runs (12 atoms): from 18 s (240 k-points, spin-polarised, light settings) to 69 s (576 k-points) on 4 vCPUs, summing to 6.2 min.", "r²SCAN single point, 2 runs (24 atoms, 144 k-points, spin-polarised, light settings): 16 to 19 s each on 16 vCPUs (AMD EPYC).", "r²SCAN relaxation (12 atoms, 243 k-points, 5 steps): 9 s on 16 vCPUs (AMD EPYC).", "r²SCAN single point with band energies (12 atoms, 288 k-points, bands at 173 k-points): 17 s on 16 vCPUs (AMD EPYC).", "Together these used 42 vCPU-minutes."]}}